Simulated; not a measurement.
{"formula": "Bi2O2(SeO4)", "space_group": "Ccce", "property": "point defect", "of": {"defect": "Cl on O's site", "site": ["O", "8h", 0.25, 0, 0.0116]}, "method": {"name": "r²SCAN supercell at one k-point, searched from several starting structures in PBEsol, relaxed in VASP, given its energies by single points in our DFT code, corrected for its size, and set against HSE06's band edges", "program": "VASP 6.6.1 for the supercells' structures, with our DFT code for their energies, our DFT code for the band edges and the permittivity, and pydefect 0.10.1 for the correction", "known_error": "Twenty donors' levels were 0.15 eV from measured ones on average, but the seven deeper than 0.1 eV were 0.4 off and the worst 1.4; formation energies were 0.5 eV off for Schottky and Frenkel pairs, nearly all in halides, and a like calculation of neutral oxygen vacancies was 0.8 eV off. All those tests but the oxygen vacancies' had VASP's energies for the supercells, and not our DFT code's. The cells weren't relaxed again in our DFT code, which would usually change the energies only slightly."}, "notes": ["Only the nearest neighbours are listed, so longer bonds may be left out. In such a compound of Bi, HSE06's gap may be too wide as well as too narrow, and the levels' depths err with it. The edges' error also passes into the formation energies of charged states, and of those with a shallow or localised carrier.", "The remaining notes are on the crystal's structure and ground state.", "With spin–orbit coupling a gap in r²SCAN is usually too narrow, so it needn't be nearer the real one than the gap without."], "caution": "Some of these results are doubtful; see the notes after them.", "values": {"host_band_gap_eV": 3.53, "stable_charges": [1, -1], "transition_levels": [{"charges": "+1/-1", "above_valence_band_eV": 2.31, "below_conduction_band_eV": 1.22}], "formation_energy_with_fermi_level_at_valence_band_top_eV": {"+1": 0.6, "0": 3.48, "-1": 5.22}, "formation_energy_with_fermi_level_in_mid_gap_eV": 2.37, "growth_for_these_energies": {"chemical_potentials_from_elements_at_0_K_eV": {"Cl": -1.2, "O": -0.28}, "in_equilibrium_with": ["the phases into which the crystal would decompose, in its place", "Cl₂ gas at 1000 K and 1 bar", "solid Bi₁₄O₁₆(SeO₄)₅ (structure by analogy)", "solid Bi₂O(SeO₄)₂ (structure by analogy)", "solid Bi₂O₂(SeO₃) from the Materials Project"]}}, "structure": {"origin_choice": 2, "cell": {"a": 5.727, "b": 15.221, "c": 5.746}, "sites": [["Bi", "8f", 0, 0.5788, 0.25], ["Se", "4a", 0, 0.25, 0.25], ["O", "8h", 0.25, 0, 0.0116], ["O", "16i", 0.1569, 0.1803, 0.4063]], "relaxed_in": "r²SCAN", "starting_structure": "a guess, made by putting other elements into another crystal's structure, and relaxing or resizing it with learned potentials"}, "ground_state": {"method": "r²SCAN", "program": "our DFT code", "energy_above_hull_meV_per_atom": 9, "magnetic_order": "none"}, "notes_on_the_results": {"notes": ["Charges from +1 to −1 were calculated, in a supercell of 72 atoms whose images lie 10.0 Å apart. There, at one mean-value k-point, away from Γ, VASP relaxed ten defect structures with PBEsol, and then, with r²SCAN, the best at each charge that the defect held. A relaxation stops, often at its first step in the second functional, once it is predicted to gain under 4 meV more in the first or 8 meV in the second, and that gain is counted. One that runs out of steps may have up to 50 meV left. The size correction (after Kumagai and Oba) uses a static permittivity of 23 to 63 by axis. Of two sites it is on the one that is lowest at a charge of +1, by 0.50 eV in PBEsol. Its other charges were started only there, and on another site its levels may differ.", "Aligned by the mean electrostatic potential, HSE06's valence-band top lies 0.53 eV below r²SCAN's, and its conduction-band bottom 0.29 eV above r²SCAN's, whose gap is 2.70 eV with the supercell's settings. These values leave out spin–orbit coupling, which narrows the ground state's gap by 0.48 eV. Unless it is said below, a deep level stays put while those edges move, so its depth changes by that edge's shift.", "The formation energies and levels are from single points in our DFT code with r²SCAN, at the same k-point, on the structures that VASP relaxed: the perfect cell's and the defect's at charges of +1, 0 and −1. The elements' energies are our DFT code's too, as the chemical potentials are. The structures, the spins and the orbitals that decide which states count are VASP's. So are r²SCAN's own gap and band edges above.", "The level (+1/−1) takes more than one electron at once (negative U), and there the charge 0 lies 0.56 eV higher.", "At a charge of +1, it has 4 Bi at 2.67 to 2.72 Å and 6 O at 2.84 to 2.96 Å, where O had 4 Bi at 2.32 to 2.40 Å and 6 O at 2.87 Å. At a charge of −1, it has 4 Bi at 2.71 to 2.81 Å and 6 O at 2.78 to 3.06 Å, where O had 4 Bi at 2.32 to 2.40 Å and 6 O at 2.87 Å, and one Bi atom has moved 0.7 Å away from the defect's site.", "By these energies the crystal can't form from O₂ at 1000 K and 1 bar (−1.10 eV for O), so, of the growths that its competing phases allow, the one that needs the least of that gas is taken, whether or not it is the best. These energies put the crystal 9 meV per atom above its competing phases of other formulas, which is within the functional's error, so it is taken as level with them, which narrows the chemical potentials' range or fixes them.", "The supercell's shape and volume were held, and the strain around this Cl reaches its images, so the formation energies may be too high or too low.", "The remaining notes are on the crystal's structure and ground state.", "Without spin–orbit coupling, a wide gap in r²SCAN of an oxide of Bi is typically within about 10% of the measured edge of absorption."]}, "run_times": {"this_property": ["Our DFT code, r²SCAN single point, 2 runs (18 atoms): 10 s (36 k-points) and 22 s (160 k-points) on 4 vCPUs (AMD EPYC).", "Our DFT code, HSE06 single point with band energies (18 atoms, 36 k-points, bands at 3 k-points): 70 s on 16 vCPUs (AMD EPYC).", "Our DFT code, r²SCAN single point with band energies (18 atoms, 72 k-points, bands at 4 k-points): 17 s on 4 vCPUs (AMD EPYC).", "Our DFT code, r²SCAN DFPT Γ-point phonons, permittivity and Born charges with their ground state (18 atoms, 75 k-points, further k-points of its own for the field's response): 56 s on 16 vCPUs (AMD EPYC).", "pydefect, finite-size charge corrections, 9 runs: 2 to 3 s each on 4 vCPUs (AMD EPYC), summing to 19 s.", "Our DFT code, r²SCAN single point, 4 runs (72 atoms, 1 k-point): from 24 s (charged cell) to 58 s on 4 vCPUs (Intel Xeon), summing to 2.5 min.", "Its runs, timed or not, include those on the perfect crystal, and any on an element, but not those behind its hull of competing phases."]}}